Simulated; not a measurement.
{"formula": "KTlCl4", "space_group": "I4_1/a", "property": "lattice thermal conductivity", "of": {"temperature_K": 300}, "method": {"name": "the phonons' Boltzmann equation with three-phonon, four-phonon and isotope scattering, and wave-like tunnelling between branches, on forces from r²SCAN+rVV10", "program": "The DFT code, phono3py 4.13 and FourPhonon 1.3, with our own scripts for the force constants", "known_error": "In our tests near 300 K, some in PBEsol, crystals that were too anharmonic for this method or had imaginary modes came out at 0.3 to 4 times the measured value."}, "notes": ["Wavevectors q are in the reciprocal axes of the conventional cell.", "The vibrations are calculated without spin–orbit coupling, which can shift them with such heavy atoms.", "The remaining notes are on the crystal's structure and ground state.", "The gap of a halide in r²SCAN+rVV10 is typically 25 to 35% too narrow, by our tests."], "caution": "Some of these results are doubtful; see the notes after them.", "structure": {"origin_choice": 2, "cell": {"a": 6.888, "c": 14.901}, "sites": [["K", "4a", 0, 0.25, 0.125], ["Tl", "4b", 0, 0.25, 0.625], ["Cl", "16f", 0.1733, 0.0037, 0.7138]], "relaxed_in": "r²SCAN+rVV10", "starting_structure": "a measured one from the Crystallography Open Database"}, "values": {"conductivity_W_per_m_K": null}, "ground_state": {"method": "r²SCAN+rVV10", "program": "dft", "energy_above_hull_meV_per_atom": 0, "magnetic_order": "none"}, "notes_on_the_results": {"notes": ["The conductivity isn't settled, since at 300 K the calculated widths of its phonons are on average 9.7% of their frequencies, and we trust this perturbation theory only up to 8%. The fitted force constants give no imaginary phonon.", "The solution itself came to 0.47 W/(m K), as a mean over directions. That and the figures below may be far off, and count as no values. In our tests, crystals that were too anharmonic mostly came out at 0.4 to 0.9 times their measured conductivities, but CuI at 4 times. The force constants were fitted to the forces in 118 randomly displaced supercells, with Born charges found by perturbation theory with r²SCAN.", "By direction, the solution came to 0.49 W/(m K) in the plane of a and b, and 0.42 along c.", "The heat capacity is 1.34 MJ/(m³ K). In displacements as large as classical thermal motion's, the cubic forces are 27% of the harmonic ones. The strongest bonds set that figure, which says little of a loosely held atom. Over all the modes, most of which carry little heat, the phonons' widths are on average 9.7% of their frequencies. Four-phonon collisions make 25% of the scattering of those that carry the heat.", "Half of the heat is carried by phonons below 20 cm⁻¹, and nine tenths below 98, in a spectrum that reaches 299 and whose widest gap runs from 176 to 265. Half is carried by free paths of over 9.8 nm, in modes that hold 0.66% of the heat capacity. Half is carried by phonons that are faster than 1.3 km/s, and half by those that live longer than 6.8 ps. These medians follow whichever modes still carry the heat, so more scattering can raise them.", "By frequency, in steps of 20 cm⁻¹ from zero, the shares of the heat are 51, 23, 4, 6, 7, 4 and 2%, with 3% above 140. By branch, counted from the lowest at each wavevector, the first 6 carry 25, 25, 22, 1, 2 and 1%, and the other 30 together 25%.", "These are the 8 modes with the largest shares of the heat on this mesh of 810 wavevectors, each with its number of equivalent wavevectors, its frequency, speed and lifetime, and their joint share: branch 2 at q = (1/9, 0, 0), ×4, 8 cm⁻¹, 1.8 km/s, 43 ps, 5.8%; branch 3 at q = (1/9, 0, 0), ×4, 15 cm⁻¹, 2.7 km/s, 18 ps, 5.4%; branch 3 at q = (1/9, 0, 1/5), ×8, 18 cm⁻¹, 2.4 km/s, 11 ps, 4.0%; branch 1 at q = (1/9, 0, 1/5), ×8, 9 cm⁻¹, 1.4 km/s, 25 ps, 3.0%; branch 2 at q = (1/9, 0, 1/5), ×8, 11 cm⁻¹, 1.5 km/s, 20 ps, 2.8%; branch 1 at q = (1/9, 1/9, 0), ×4, 10 cm⁻¹, 1.7 km/s, 28 ps, 2.6%; branch 1 at q = (1/9, 0, 0), ×4, 7 cm⁻¹, 1.3 km/s, 34 ps, 2.4%; branch 3 at q = (0, 0, 1/5), ×2, 12 cm⁻¹, 2.5 km/s, 23 ps, 2.3%. The modes nearest Γ also stand for the longer waves that the mesh misses, so their shares, and those of the lowest frequencies, depend on the mesh. The four-phonon rates are sampled at random, so the lifetime and share of a mode that is scattered mostly that way can be far off.", "It would be 22% higher without four-phonon scattering, the same with one isotope of each element, and the same by relaxation times, which treat every collision as resisting the flow. Tunnelling between modes gives 40% of it, or 0.19 W/(m K), which is left out of the shares of the heat above. Our own correction for the longest sound waves, which phono3py's mesh samples poorly, gives 9% of the conductivity. In grains of 100 nm, whose walls scatter every phonon, it is 0.42 W/(m K), or 89% as much. That includes 0.19 W/(m K) of tunnelling, which was calculated again with the walls' scattering added to the modes' widths. Of the heat in those grains, tunnelling aside, half is carried below 22 cm⁻¹ and nine tenths below 106, and the lowest three branches carry 66%. With tunnelling, the conductivity within such a grain is 0.44 W/(m K) along a, 0.44 along b and 0.39 along c. Tunnelling isn't calculated again for the mean values without four-phonon scattering and with one isotope of each element, but is held at 0.19 W/(m K).", "By the fitted force constants, the lowest optical mode at Γ is 34 cm⁻¹, moving the atoms mostly along c, with 79% of its kinetic energy on Tl and 16% on Cl; and the lowest mode of the waves that double the cell, at the zone-boundary point q = (0, 0, 1), is 24 cm⁻¹, moving the atoms mostly perpendicular to c, with 59% of its kinetic energy on Tl and 32% on Cl. Under 40 cm⁻¹ the fit can be off by tens of cm⁻¹, and can hide a weak instability. A mode can be low because its atoms are heavy, so these shares needn't show which atom is held most loosely.", "At 300 K its phonons are strongly damped. Heat then also shifts their frequencies, which is left out, and can change the value by a third or more.", "A separate calculation of its harmonic spectrum, by frozen waves, found no imaginary mode at its own wavevectors.", "The remaining notes are on the crystal's structure and ground state.", "Only estimates put some other structures of this formula higher, so one may still be lower. They rest on stored DFT results in the DFT code's r²SCAN, shifted by a fit to the scale of the DFT code's r²SCAN+rVV10. Only the shift depends on structures that a learned potential relaxed."]}, "run_times": {"this_property": ["Drawing of randomly displaced supercells: 2 s on 4 vCPUs (Intel Xeon).", "r²SCAN+rVV10 single point, 78 runs: from 6 s (48 atoms, 4 k-points) to 15 s (60 atoms, 4 k-points) on 16 vCPUs, summing to 13 min.", "r²SCAN+rVV10 single point, 44 runs: from 11 s (36 atoms, 2 k-points) to 22 s (36 atoms, 4 k-points) on 4 vCPUs (AMD EPYC), summing to 13 min.", "r²SCAN DFPT permittivity and Born charges with their ground state (12 atoms, 4×4×4 k-mesh, further k-points of its own for the field's response): 13 s on 16 vCPUs (Intel Xeon).", "phono3py and FourPhonon, phonon Boltzmann transport with three-phonon scattering and randomly sampled four-phonon processes, after a fit of force constants to given forces (12 atoms, 810 three-phonon q-points): 3.1 min on 16 vCPUs (Intel Xeon).", "Together these used 5.3 vCPU-hours."]}}